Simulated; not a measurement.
{"formula": "ScPtAl", "space_group": "Pnma", "property": "surface energy and work function", "of": {"face": "(1 0 0)", "termination": "Sc, with Al at 0.80 Å beneath it as cut"}, "method": {"name": "r²SCAN on a slab", "program": "dft", "known_error": "In our r²SCAN tests, work functions were 0.2 eV too low on average and up to 0.7 (37 faces of 16 crystals), and five elements' mean surface energies within 21% of measurement; compounds' are untested."}, "notes": ["The surface stress is rough: in our test on one face of a metal, it went from 0.8 to 1.9 N/m with the mesh and the thickness.", "The cut breaks 18.5 Sc–Al (3.05 to 3.10 Å), 12.3 Sc–Pt (2.89 Å), 12.3 Sc–Sc (3.38 to 3.52 Å), 6.2 Al–Al (3.05 Å) and 6.2 Pt–Al (2.54 Å) bonds per nm², for the two new faces together.", "The slab is bare and stoichiometric. A learned potential (PET-OMat) chose its cut and starting positions, from which r²SCAN relaxed it. A reconstruction may have been missed, and no other thickness was tried.", "The values leave out spin–orbit coupling."], "caution": "The crystal's structure or ground state is in some doubt; see the notes after the results.", "values": {"surface_energy_J_per_m2": 1.6, "work_function_eV": 3.01, "tensile_surface_stress_averaged_over_directions_N_per_m": 1.1, "outer_atoms_move_out_from_slab_middle_A": {"Sc": -0.28}}, "structure": {"cell": {"a": 6.453, "b": 4.31, "c": 7.534}, "sites": [["Sc", "4c", 0.0259, 0.25, 0.1833], ["Pt", "4c", 0.2623, 0.25, 0.8849], ["Al", "4c", 0.1504, 0.25, 0.5621]], "relaxed_in": "r²SCAN", "starting_structure": "a calculated one from the Open Quantum Materials Database", "slab": {"atoms": 24, "thickness_A": 12.9, "surface_cell": {"a": 4.31, "b": 7.53, "gamma": 90.0}}}, "ground_state": {"method": "r²SCAN", "program": "dft", "energy_above_hull_meV_per_atom": 0, "magnetic_order": "none"}, "notes_on_the_results": {"notes": ["The remaining notes are on the crystal's structure and ground state.", "Learned potentials relaxed some other structures of this formula and put them higher, and DFT didn't calculate them, so one may still be lower."]}, "run_times": {"this_property": ["The learned potential PET-OMat, first guess at the structure, which DFT may not use (12 atoms): 11 s on 4 vCPUs (AMD EPYC).", "The learned potential PET-OMat, screening and relaxations of candidate slabs, 4 runs (at most 112 atoms): from 34 s (1 face) to 2.4 min (13 faces) on 16 vCPUs (Intel Xeon), summing to 4.4 min.", "r²SCAN relaxation in a fixed cell (36 atoms, 36 k-points, cell with vacuum, 5 steps): 4 s on one H100 GPU.", "r²SCAN relaxation in a fixed cell, 2 runs (24 atoms, cell with vacuum, 5 steps): 62 s (45 k-points) and 2.2 min (54 k-points) on 4 vCPUs (Intel Xeon 6975P-C).", "r²SCAN single point, 4 runs: from 28 s (12 atoms, 1,144 k-points) to 92 s (24 atoms, 104 k-points, cell with vacuum) on 4 vCPUs, summing to 4.0 min.", "r²SCAN single point, 2 runs: 24 s (12 atoms, 1,092 k-points) and 43 s (24 atoms, 117 k-points, cell with vacuum) on 16 vCPUs (AMD EPYC).", "Together these used 2.0 vCPU-hours and 4 s of an H100.", "These runs were for 3 cuts of its faces together."]}}